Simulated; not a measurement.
{"formula": "Ag6Zn6Bi", "space_group": "Immm", "property": "Bader charges", "method": {"name": "r²SCAN, with Bader's analysis of the density", "program": "our DFT code", "known_error": "In our tests on over 100 crystals, our DFT code's and VASP's mean charges of an element differed by 0.01 e in the median, and by about 0.3 e at most, in perchlorates, where our DFT code's match a calculation with all the electrons."}, "notes": ["Sites are numbered by element in the order of the structure's list, and are given only where an element's atoms differ by 0.05 e or more.", "A Bader charge is not an oxidation state: in a salt it's usually smaller, and in an alloy it also counts how the atoms share the space.", "Our own script averages the atoms' charges, and gives any maximum of the density on a bond between two like atoms of a non-metal or metalloid to those atoms.", "Electrons between the atoms, as in an electride, count as an atom's unless the density has a maximum there.", "The values leave out spin–orbit coupling."], "structure": {"cell": {"a": 5.188, "b": 9.029, "c": 9.337}, "sites": [["Ag", "4g", 0, 0.3483, 0], ["Ag", "4h", 0, 0.3008, 0.5], ["Ag", "4i", 0, 0, 0.3509], ["Zn", "4j", 0.5, 0, 0.2361], ["Zn", "8k", 0.25, 0.25, 0.25], ["Bi", "2a", 0, 0, 0]], "relaxed_in": "r²SCAN", "starting_structure": "a calculated one from the Alexandria database"}, "values": {"mean_charges_e": {"Ag": -0.18, "Zn": 0.14, "Bi": 0.24}, "charges_of_unlike_sites_e": {"Ag1": -0.14, "Ag2": -0.22, "Ag3": -0.18}, "mean_basin_volumes_Å3": {"Ag": 18.3, "Zn": 13.8, "Bi": 25.8}}, "ground_state": {"method": "r²SCAN", "program": "our DFT code", "energy_above_hull_meV_per_atom": 31, "magnetic_order": "none"}, "run_times": {"this_property": ["Our DFT code, r²SCAN single point with Bader charges (13 atoms, 500 k-points): 15 s on 16 vCPUs (AMD EPYC)."]}}